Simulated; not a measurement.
{"formula": "Nb5PdAu4", "space_group": "P4/mmm", "property": "relaxed structure and formation energy", "method": {"name": "r²SCAN", "program": "our DFT code", "known_error": "On alloys and other crystals with few anions or none in our tests, it missed measured formation enthalpies by 0.05 eV per atom and volumes by 1.5% on average. Its competing phases and elements may have used any of our builds. Put on one zero, their energies agreed within 0.13 meV per atom in nine of ten, but about one magnetic run in fifty ended in another state."}, "notes": ["A learned potential took the relaxation's first steps, and DFT finished it. No distortion of lower symmetry was looked for, except any that an order of spins or orbitals brings, so the crystal may be unstable against one.", "The values with spin–orbit coupling rest on a further run, with no atom moved. All the others leave it out. In our tests on six compounds, our DFT code and VASP differed by 0.01 eV per atom on average in the coupling's effect on the formation energy.", "The hull is built from a list of measured and predicted phases of these elements, in the same method. Most of those were relaxed by a learned potential and then loosely by DFT, which in a few left the potential's cell as it was.", "In our tests the cohesive energies of 22 transition metals missed by 0.4 eV per atom on average, and a compound carries its elements' errors in proportion.", "The states at the Fermi level are averaged over about 0.1 eV.", "A label such as Nb1 counts that element's sites, in the structure's order.", "The formation energy is relative to bcc Nb, fcc Pd (ferromagnetic in r²SCAN, unlike the real metal; the moments lower that metal by about 10 meV per Pd atom) and fcc Au.", "Our list of phases has no other structure of this formula, so none was compared."], "values": {"formation_energy_eV_per_atom": -0.168, "energy_above_hull_meV_per_atom": 68, "cohesive_energy_eV_per_atom": 5.16, "band_gap_eV": 0.0, "states_at_fermi_level_per_eV_per_atom": 0.73, "unenhanced_sommerfeld_coefficient_mJ_per_K2_per_mol_of_atoms": 1.72, "density_g_per_cm3": 13.19, "volume_Å3_per_atom": 17.1, "magnetic_order": "none", "formation_energy_with_spin_orbit_eV_per_atom": -0.201, "band_gap_with_spin_orbit_eV": 0.0, "states_at_fermi_level_with_spin_orbit_per_eV_per_atom": 0.74, "dimensions_of_bonding": 3, "is_polar": false, "nearest_neighbours_Å": {"Au–Au": 2.85, "Nb–Nb": 2.85, "Nb–Pd": 2.85}, "neighbours": {"Nb1": "4 Nb at 2.85 Å and 8 Au at 2.93 Å [cuboctahedron]", "Nb2": "4 Nb at 2.85 Å and 8 Au at 2.93 Å [cuboctahedron]", "Nb3": "4 Pd at 2.85 Å, 4 Nb at 2.85 Å and 4 Au at 2.93 Å [cuboctahedron]", "Pd": "8 Nb at 2.85 Å and 4 Pd at 2.85 Å [cuboctahedron]", "Au1": "4 Au at 2.85 Å and 8 Nb at 2.93 Å [cuboctahedron]", "Au2": "4 Au at 2.85 Å and 8 Nb at 2.93 Å [cuboctahedron]"}, "lowest_mixture_of_other_formulas": [{"formula": "Nb3Au2", "space_group": "I4/mmm", "share_of_atoms": 0.625, "formation_energy_eV_per_atom": -0.193, "structure_is_from": "the Materials Project"}, {"formula": "NbPdAu", "space_group": "Pnma", "share_of_atoms": 0.3, "formation_energy_eV_per_atom": -0.342, "structure_is_from": "Alexandria"}, {"formula": "NbAu2", "space_group": "P6/mmm", "share_of_atoms": 0.075, "formation_energy_eV_per_atom": -0.168, "structure_is_from": "the Materials Project"}], "energy_above_that_mixture_meV_per_atom": 68}, "structure": {"cell": {"a": 2.854, "c": 20.997}, "sites": [["Nb", "1a", 0, 0, 0], ["Nb", "2g", 0, 0, 0.2019], ["Nb", "2g", 0, 0, 0.4042], ["Pd", "1d", 0.5, 0.5, 0.5], ["Au", "2h", 0.5, 0.5, 0.101], ["Au", "2h", 0.5, 0.5, 0.3027]], "relaxed_in": "r²SCAN", "before_relaxation": {"source": "a calculated one from the Alexandria database", "space_group": "P4/mmm", "cell": {"a": 2.896, "c": 20.904}, "sites": [["Nb", "1a", 0, 0, 0], ["Nb", "2g", 0, 0, 0.2017], ["Nb", "2g", 0, 0, 0.4036], ["Pd", "1d", 0.5, 0.5, 0.5], ["Au", "2h", 0.5, 0.5, 0.1009], ["Au", "2h", 0.5, 0.5, 0.3024]]}}, "notes_on_the_results": {"notes": ["No lower state came from starting with parallel or opposed spins."]}, "run_times": {"relaxation_and_ground_state": ["The learned potential PET-MAD, first guess at the structure, which DFT may not use (10 atoms): 13 s on 4 vCPUs (AMD EPYC).", "Our DFT code, r²SCAN single point, 12 runs: from 10 s (10 atoms, 196 k-points, light settings) to 43 s (20 atoms, 98 k-points, spin-polarised, light settings) on 4 vCPUs, summing to 3.7 min.", "Our DFT code, r²SCAN single point, 3 runs (20 atoms, spin-polarised, light settings): from 12 s (144 k-points) to 21 s (100 k-points) on 16 vCPUs, summing to 53 s.", "Our DFT code, r²SCAN relaxation, 2 runs (10 atoms): 9 s (576 k-points, 4 steps) and 11 s (242 k-points, 5 steps) on 16 vCPUs (AMD EPYC).", "Our DFT code, r²SCAN single point with band energies (10 atoms, 256 k-points, bands at 147 k-points): 11 s on 16 vCPUs (AMD EPYC).", "Our DFT code, r²SCAN single point with density of states (10 atoms, 98 k-points, 784-point k-mesh for the density of states): 21 s on 4 vCPUs (Intel Xeon).", "Our DFT code, r²SCAN+SOC single point with density of states (10 atoms, 98 k-points, 784-point k-mesh for the density of states): 14 s on 16 vCPUs (AMD EPYC).", "Together these used 43 vCPU-minutes."]}}